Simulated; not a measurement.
{"formula": "Ca11Si4O18S", "space_group": "I4/mmm", "property": "orbital make-up of the electronic states", "method": {"name": "r²SCAN, with Löwdin's projections of the states", "program": "our DFT code", "known_error": "In our tests on 61 crystals, our DFT code and VASP agreed within 0.05 eV on a centre and 1 point on a share nine times in ten, but another choice of orbitals often changes a share by 10 to 60% of itself, and typically moves a centre by 0.1 eV, or by 0.3 for an early metal's d and 0.7 for a metal's p."}, "notes": ["Our DFT code projects the states on free atoms' orbitals, made orthogonal by Löwdin's method, and our own script averages over energy, so counts and shares are approximate.", "A shell's centre is the mean energy of the middle 80% of its filled states, over all its element's atoms, and its marks are the means around their 10% and 90% points. Its count includes its share of the bonds, so a formally empty shell has one too.", "What a shell has below the lowest energy that is counted, as in the 2s bands of N, O and F, is left out, so its count can be short.", "Energies are from the valence-band top, and states are counted down to −12 eV. A shell may have gaps between its marks, so its centre is a mean and needn't be a level. Weight in a distant band can pull a mark far out, and the centre too.", "The shares of the highest filled and the lowest empty state are means over any states that are degenerate with them. Those within 0.3 eV can differ, since a flatter band nearby can outweigh that state.", "The empty d shell of Ca is projected on for the shares, and not for the counts.", "The d shell of Ca is wide enough to take in part of the neighbours' states, so its weight in the filled states can be too high.", "The remaining notes are on the crystal's structure and ground state.", "A measured crystal that otherwise matches it is reported with a distortion to a lower symmetry, which the calculated one lacks.", "The gap in r²SCAN is typically 20 to 30% too narrow, by our tests."], "caution": "Some of these results are doubtful; see the notes after them.", "values": {"filled_shells": {"Si 3p": {"electrons_per_atom": 0.9, "centre_eV": -4.3, "lower_mark_eV": -4.7, "upper_mark_eV": -3.2}, "O 2p": {"electrons_per_atom": 5.3, "centre_eV": -2.56, "lower_mark_eV": -4.9, "upper_mark_eV": -1.0}, "S 3p": {"electrons_per_atom": 5.4, "centre_eV": -0.27, "lower_mark_eV": -1.0, "upper_mark_eV": -0.1}}, "shares_within_0.3_eV_of_the_valence_band_top_percent": {"S 3p": 58, "O 2p": 31, "Ca 3d": 7, "the rest": 4}, "shares_within_0.3_eV_of_the_conduction_band_bottom_percent": {"Ca 3d": 23, "O 2p": 3, "S 3p": 1, "the rest": 74}, "shares_of_the_highest_filled_state_percent": {"O 2p": 94, "Ca 3d": 2, "the rest": 4}, "shares_of_the_lowest_empty_state_percent": {"Ca 3d": 20, "O 2p": 1, "the rest": 78}}, "structure": {"cell": {"a": 10.425, "c": 8.829}, "sites": [["Ca", "2a", 0, 0, 0], ["Ca", "4c", 0, 0.5, 0], ["Ca", "16n", 0, 0.2492, 0.3011], ["Si", "8h", 0.2107, 0.2107, 0], ["O", "4d", 0, 0.5, 0.25], ["O", "16l", 0.1813, 0.3642, 0], ["O", "16m", 0.1446, 0.1446, 0.149], ["S", "2b", 0, 0, 0.5]], "relaxed_in": "r²SCAN", "starting_structure": "a measured one from the Crystallography Open Database"}, "ground_state": {"method": "r²SCAN", "program": "our DFT code", "energy_above_hull_meV_per_atom": 21, "magnetic_order": "none"}, "notes_on_the_results": {"notes": ["The rest of the states lies in shells that aren't named, such as most elements' outer s, or in no orbital, as between the atoms. At the conduction-band bottom it is so large that the named shells are a poor description. Most metals' empty p shells aren't projected on, so their neighbours' counts and shares take in part of that weight.", "The remaining notes are on the crystal's structure and ground state.", "The crystal's relaxation began in space group I-4m2 with 34 atoms in the primitive cell, and ended within 0.03 Å of the higher symmetry of space group I4/mmm."]}, "run_times": {"this_property": ["Our DFT code, r²SCAN single point with density of states, 2 runs (34 atoms, 4×4×4 k-mesh, 9×9×9 k-mesh for the density of states): 39 to 47 s each on 16 vCPUs (AMD EPYC).", "Of these, the runs added for the analysis of the shells (methods run: r²SCAN) used 10 vCPU-minutes.", "Of these, the runs added for the analysis of the band edges (methods run: r²SCAN) used 13 vCPU-minutes.", "A calculation may also rest on runs that weren't added for it."]}}